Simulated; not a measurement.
{"formula": "HfIrPdAl", "space_group": "F-43m", "property": "relaxed structure and formation energy", "method": {"name": "r²SCAN", "program": "dft", "known_error": "On alloys and other crystals with few anions or none in our tests, it missed measured formation enthalpies by 0.05 eV per atom and volumes by 1.5% on average. Its competing phases and elements may have used any of our builds. Put on one zero, their energies agreed within 0.13 meV per atom in nine of ten, but about one magnetic run in fifty ended in another state."}, "notes": ["A learned potential took the relaxation's first steps, and DFT finished it. No distortion of lower symmetry was looked for, except any that an order of spins or orbitals brings, so the crystal may be unstable against one.", "The values with spin–orbit coupling rest on a further run, with no atom moved. All the others leave it out.", "The hull is built from a list of measured and predicted phases of these elements, in the same method. Most of those were relaxed by a learned potential and then loosely by DFT, which in a few left the potential's cell as it was.", "In our tests the cohesive energies of 22 transition metals missed by 0.4 eV per atom on average, and a compound carries its elements' errors in proportion.", "The states at the Fermi level are averaged over about 0.1 eV.", "The formation energy is relative to hcp Hf, fcc Ir, fcc Pd (ferromagnetic in r²SCAN, unlike the real metal; the moments lower that metal by about 10 meV per Pd atom) and fcc Al.", "Our list of phases has no other structure of this formula, so none was compared."], "structure": {"cell": {"a": 6.341}, "sites": [["Hf", "4a", 0, 0, 0], ["Ir", "4c", 0.25, 0.25, 0.25], ["Pd", "4d", 0.75, 0.75, 0.75], ["Al", "4b", 0.5, 0.5, 0.5]], "relaxed_in": "r²SCAN", "before_relaxation": {"source": "a calculated one from the Alexandria database", "space_group": "F-43m", "cell": {"a": 6.378}, "sites": [["Hf", "4a", 0, 0, 0], ["Ir", "4c", 0.25, 0.25, 0.25], ["Pd", "4d", 0.75, 0.75, 0.75], ["Al", "4b", 0.5, 0.5, 0.5]]}}, "values": {"formation_energy_eV_per_atom": -0.942, "energy_above_hull_meV_per_atom": 48, "cohesive_energy_eV_per_atom": 6.24, "band_gap_eV": 0.0, "states_at_fermi_level_per_eV_per_atom": 0.5, "unenhanced_sommerfeld_coefficient_mJ_per_K2_per_mol_of_atoms": 1.17, "density_g_per_cm3": 13.13, "volume_Å3_per_atom": 15.94, "magnetic_order": "none", "formation_energy_with_spin_orbit_eV_per_atom": -0.938, "band_gap_with_spin_orbit_eV": 0.0, "states_at_fermi_level_with_spin_orbit_per_eV_per_atom": 0.5, "dimensions_of_bonding": 3, "is_polar": false, "nearest_neighbours_Å": {"Hf–Ir": 2.75, "Ir–Al": 2.75, "Pd–Al": 2.75}, "neighbours": {"Hf": "4 Ir at 2.75 Å, 4 Pd at 2.75 Å and 6 Al at 3.17 Å", "Ir": "4 Al at 2.75 Å, 4 Hf at 2.75 Å and 6 Pd at 3.17 Å", "Pd": "4 Al at 2.75 Å, 4 Hf at 2.75 Å and 6 Ir at 3.17 Å", "Al": "4 Ir at 2.75 Å, 4 Pd at 2.75 Å and 6 Hf at 3.17 Å"}, "lowest_mixture_of_other_formulas": [{"formula": "PdAl", "space_group": "P2_13", "share_of_atoms": 0.5, "formation_energy_eV_per_atom": -0.926, "structure_is_from": "the Materials Project"}, {"formula": "HfIr", "space_group": "Cmcm", "share_of_atoms": 0.5, "formation_energy_eV_per_atom": -1.053, "structure_is_by_analogy": true}], "energy_above_that_mixture_meV_per_atom": 48}, "notes_on_the_results": {"notes": ["No lower state came from starting with parallel or opposed spins."]}, "run_times": {"relaxation_and_ground_state": ["The learned potential PET-MAD, first guess at the structure, which DFT may not use (4 atoms): 17 s on 4 vCPUs (AMD EPYC).", "r²SCAN single point, 7 runs: from 6 s (4 atoms, 8×8×8 k-mesh, light settings) to 19 s (8 atoms, 256 k-points, spin-polarised, light settings) on 4 vCPUs (AMD EPYC), summing to 74 s.", "r²SCAN relaxation, 2 runs (4 atoms, 4 steps): 9 s (9×9×9 k-mesh) and 17 s (15×15×15 k-mesh) on 4 vCPUs (AMD EPYC).", "r²SCAN single point with band energies (4 atoms, 9×9×9 k-mesh, bands at 132 k-points): 11 s on 4 vCPUs (AMD EPYC).", "r²SCAN single point with density of states (4 atoms, 13×13×13 k-mesh): 11 s on 4 vCPUs (AMD EPYC).", "r²SCAN+SOC single point with density of states (4 atoms, 13×13×13 k-mesh): 16 s on 16 vCPUs (AMD EPYC).", "Together these used 14 vCPU-minutes."]}}